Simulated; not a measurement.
{"formula": "Y", "space_group": "P6_3/mmc", "property": "relaxed structure and ground state", "method": {"name": "optB86b-vdW", "program": "VASP 6.6.1", "in_general": "The crystal is relaxed with density functional theory in VASP, a plane-wave PAW code, using optB86b-vdW, a nonlocal van der Waals functional, with spin. DFT starts from a learned potential's guess (PET-MAD or PET-OMat) where that lies near the starting structure, and from the starting structure too where the guess goes far. A few collinear magnetic orders are tried wherever a moment survives, and the relaxation keeps the starting symmetry unless such an order lowers it. All this is at 0 K, for perfectly ordered crystals, without zero-point energy, spin–orbit coupling or a Hubbard U. VASP gives the energies, forces and stresses, and our own optimiser moves the atoms and the cell, with the stress corrected for the finite cutoff."}, "values": {"volume_Å3_per_atom": 31.75, "density_g_per_cm3": 4.65, "formation_energy_eV_per_atom": 0.0, "band_gap_eV": 0.0, "magnetic_order": "none"}, "structure": {"cell": {"a": 3.616, "c": 5.609}, "sites": [["Y", "2c", "1/3", "2/3", 0.25]], "relaxed_in": "optB86b-vdW", "starting_structure": "a measured one from the Crystallography Open Database", "before_relaxation": {"space_group": "P6_3/mmc", "cell": {"a": 3.651, "c": 5.747}, "sites": [["Y", "2c", "1/3", "2/3", 0.25]]}}, "measured": ["Measured at an unlisted temperature: a = 3.647 Å and c = 5.731 Å (Spedding et al., Acta Crystallographica, 1956; COD 9010984). The relaxed volume is 3.8% smaller.", "The calculation began from the structure of COD 1539818 (Journal of Nuclear Materials 2, 209, 1960)."], "notes_on_the_results": {"notes": ["Relaxed Y: space group P6_3/mmc, 2 atoms in the primitive cell, 31.75 Å³ per atom, 4.65 g/cm³", "Neighbours: Y has 12 Y (6 at 3.50 and 6 at 3.62 Å) [anticuboctahedron].", "Formation energy: 0.000 eV per atom, from hcp Y (space group P6_3/mmc).", "Magnetism: no moments. No lower state came from starting with parallel or opposed spins.", "Band gap (optB86b-vdW): none, so it is a metal. The density of states at the Fermi level, averaged over about 0.1 eV, is 1.91 per eV per atom."]}, "run_times": {"this_calculation": ["VASP, optB86b-vdW single point, 7 runs (light settings): from 18 s (2 atoms, 847 k-points) to 2.5 min (4 atoms, 378 k-points, spin-polarised) on 16 vCPUs (AMD EPYC), summing to 8.4 min.", "The learned potential PET-OMat, finite-difference Hessian to precondition DFT's relaxation, 2 runs (2 atoms): 9 to 10 s each on 4 vCPUs (AMD EPYC).", "VASP, optB86b-vdW relaxation, 2 runs (2 atoms, 4 steps): 75 s (847 k-points) and 1.8 min (2,250 k-points) on 16 vCPUs (AMD EPYC).", "VASP, optB86b-vdW single point with band energies (2 atoms, 847 k-points, bands at 174 k-points): 35 s on 16 vCPUs (Intel Xeon).", "Together these used 3.2 vCPU-hours."]}}